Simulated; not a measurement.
{"formula": "TaPd", "space_group": "P4/nmm", "property": "relaxed structure and formation energy", "method": {"name": "r²SCAN", "program": "dft", "known_error": "On alloys and other crystals with few anions or none in our tests, it missed measured formation enthalpies by 0.05 eV per atom and volumes by 1.5% on average."}, "notes": ["A learned potential took the relaxation's first steps, and DFT finished it. No distortion of lower symmetry was looked for, except any that an order of spins or orbitals brings, so the crystal may be unstable against one.", "The values with spin–orbit coupling rest on a further run, with no atom moved. All the others leave it out.", "The hull is built from a list of measured and predicted phases of these elements, in the same method. Most of those were relaxed by a learned potential and then loosely by DFT, which in a few left the potential's cell as it was.", "In our tests the cohesive energies of 22 transition metals missed by 0.4 eV per atom on average, and a compound carries its elements' errors in proportion.", "The states at the Fermi level are averaged over about 0.1 eV.", "The formation energy is relative to bcc Ta and fcc Pd (ferromagnetic in r²SCAN, unlike the real metal; the moments lower it by about 10 meV per atom)."], "values": {"formation_energy_eV_per_atom": -0.374, "energy_above_hull_meV_per_atom": 0, "cohesive_energy_eV_per_atom": 6.4, "band_gap_eV": 0.0, "states_at_fermi_level_per_eV_per_atom": 0.48, "unenhanced_sommerfeld_coefficient_mJ_per_K2_per_mol_of_atoms": 1.14, "density_g_per_cm3": 14.56, "volume_Å3_per_atom": 16.39, "magnetic_order": "none", "formation_energy_with_spin_orbit_eV_per_atom": -0.377, "band_gap_with_spin_orbit_eV": 0.0, "states_at_fermi_level_with_spin_orbit_per_eV_per_atom": 0.51, "dimensions_of_bonding": 3, "is_polar": false, "nearest_neighbours_Å": {"Ta–Pd": 2.69}, "neighbours": {"Ta": "6 Pd (4 at 2.69, 1 at 2.95 and 1 at 3.12 Å) and 8 Ta (4 at 2.91 and 4 at 3.29 Å)", "Pd": "6 Ta (4 at 2.69, 1 at 2.95 and 1 at 3.12 Å) and 4 Pd at 2.81 Å"}, "lowest_mixture_of_other_formulas": [{"formula": "Ta3Pd2", "space_group": "I4/mmm", "share_of_atoms": 0.625, "formation_energy_eV_per_atom": -0.308, "structure_is_from": "OQMD"}, {"formula": "TaPd2", "space_group": "Immm", "share_of_atoms": 0.375, "formation_energy_eV_per_atom": -0.456, "structure_is_from": "the Materials Project"}], "energy_above_that_mixture_meV_per_atom": -10}, "structure": {"origin_choice": 2, "cell": {"a": 3.287, "c": 6.068}, "sites": [["Ta", "2c", 0.25, 0.25, 0.1446], ["Pd", "2c", 0.25, 0.25, 0.6307]], "relaxed_in": "r²SCAN", "before_relaxation": {"source": "a calculated one from the Materials Project", "space_group": "P4/nmm", "origin_choice": 2, "cell": {"a": 3.287, "c": 6.083}, "sites": [["Ta", "2c", 0.25, 0.25, 0.1452], ["Pd", "2c", 0.25, 0.25, 0.6309]]}}, "notes_on_the_results": {"notes": ["Learned potentials relaxed some other structures of this formula and put them higher, and DFT didn't calculate them. The nearest is in space group R-3m, and is estimated to lie about 265 meV per atom higher.", "The relaxed crystal is itself among the listed phases, one from the Materials Project, and the Materials Project or the COD lists a sample in its space group.", "No lower state came from starting with parallel spins."]}, "run_times": {"relaxation_and_ground_state": ["r²SCAN single point, 4 runs (4 atoms): from 6 s (486 k-points, light settings) to 33 s (486 k-points, spin-polarised, light settings) on 4 vCPUs, summing to 65 s.", "r²SCAN relaxation (4 atoms, 576 k-points, 7 steps): 48 s on 4 vCPUs (AMD EPYC).", "r²SCAN relaxation (4 atoms, 3,150 k-points, 6 steps): 37 s on 16 vCPUs (AMD EPYC).", "r²SCAN single point with band energies (4 atoms, 648 k-points, bands at 306 k-points): 18 s on 4 vCPUs (AMD EPYC).", "r²SCAN single point with density of states (4 atoms, 2,250 k-points): 23 s on 4 vCPUs (AMD EPYC).", "r²SCAN+SOC single point with density of states (4 atoms, 2,250 k-points): 52 s on 16 vCPUs (AMD EPYC).", "Together these used 34 vCPU-minutes."]}}